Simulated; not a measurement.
{"formula": "Ti2Sn", "space_group": "P6_3/mmc", "property": "surface energy and work function", "of": {"face": "(1 0 -1 0)", "termination": "TiSn, with 2 Ti at 1.37 Å beneath it as cut"}, "method": {"name": "r²SCAN on a slab", "program": "dft", "known_error": "In our r²SCAN tests, work functions were 0.2 eV too low on average and up to 0.7 (37 faces of 16 crystals), and five elements' mean surface energies within 21% of measurement; compounds' are untested."}, "notes": ["The surface stress is rough: in our test on one face of a metal, it went from 0.8 to 1.9 N/m with the mesh and the thickness.", "The cut breaks 30.0 Ti–Sn (2.73 to 3.07 Å) and 15.0 Ti–Ti (3.07 Å) bonds per nm², for the two new faces together.", "The slab is bare and stoichiometric. A learned potential (PET-OMat) chose its cut and starting positions, from which r²SCAN relaxed it. A reconstruction may have been missed, and no other thickness was tried.", "The values leave out spin–orbit coupling.", "The remaining notes are on the crystal's structure and ground state.", "A real form can lie above another if it is made at high pressure or temperature. DFT can also misrank two forms, as r²SCAN puts rutile above anatase, and hcp Co above bcc."], "caution": "The crystal's structure or ground state is in some doubt; see the notes after the results.", "structure": {"cell": {"a": 4.734, "c": 5.626}, "sites": [["Ti", "2a", 0, 0, 0], ["Ti", "2c", "1/3", "2/3", 0.25], ["Sn", "2d", "1/3", "2/3", 0.75]], "relaxed_in": "r²SCAN", "starting_structure": "a measured one from the Crystallography Open Database", "slab": {"atoms": 24, "thickness_A": 16.4, "surface_cell": {"a": 4.73, "b": 5.63, "gamma": 90.0}}}, "values": {"surface_energy_J_per_m2": 1.8, "work_function_eV": 4.2, "tensile_surface_stress_averaged_over_directions_N_per_m": 2.7, "outer_atoms_move_out_from_slab_middle_A": {"Ti": -0.06, "Sn": 0.15}}, "ground_state": {"method": "r²SCAN", "program": "dft", "energy_above_hull_meV_per_atom": 14, "magnetic_order": "none"}, "notes_on_the_results": {"notes": ["Another cut of this face gives 1.75 J/m².", "The remaining notes are on the crystal's structure and ground state.", "The crystal lies 14 meV per atom above another structure of this formula, one from Alexandria in space group Pnma."]}, "run_times": {"this_property": ["The learned potential PET-OMat, screening and relaxations of candidate slabs, 3 runs (at most 112 atoms): from 24 s (1 face) to 2.4 min (13 faces) on 16 vCPUs, summing to 3.3 min.", "r²SCAN relaxation in a fixed cell, 5 runs (cell with vacuum): from 45 s (18 atoms, 64 k-points, 3 steps) to 8.2 min (48 atoms, 28 k-points, 5 steps) on 16 vCPUs, summing to 18 min.", "r²SCAN single point, 7 runs: from 12 s (18 atoms, 144 k-points, cell with vacuum) to 85 s (48 atoms, 60 k-points, cell with vacuum) on 16 vCPUs, summing to 5.3 min.", "r²SCAN single point, 3 runs (6 atoms): from 7 s (12×12×12 k-mesh) to 29 s (1,920 k-points) on 4 vCPUs (AMD EPYC), summing to 54 s.", "Together these used 7.3 vCPU-hours.", "These runs were for 5 cuts of its faces together."]}}